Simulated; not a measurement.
{"formula": "V4Mo2Ge3C3", "space_group": "C2/c", "property": "orbital make-up of the electronic states", "method": {"name": "r²SCAN, with Löwdin's projections of the states", "program": "our DFT code", "known_error": "In our tests on 61 crystals, our DFT code and VASP agreed within 0.05 eV on a centre and 1 point on a share nine times in ten, but another choice of orbitals often changes a share by 10 to 60% of itself, and typically moves a centre by 0.1 eV, or by 0.3 for an early metal's d and 0.7 for a metal's p."}, "notes": ["Our DFT code projects the states on free atoms' orbitals, made orthogonal by Löwdin's method, and our own script averages over energy, so counts and shares are approximate.", "A shell's centre is the mean energy of the middle 80% of its filled states, over all its element's atoms, and its marks are the means around their 10% and 90% points. Its count includes its share of the bonds, so a formally empty shell has one too.", "Energies are from the Fermi level, and states are counted down to −17 eV. A shell may have gaps between its marks, so its centre is a mean and needn't be a level. Weight in a distant band can pull a mark far out, and the centre too.", "Densities of states are of both spins, and are converged to about 5%, except beside narrow peaks and in dips. Those at the Fermi level are averaged over about 0.1 eV, so beside a steep edge they take in its tail.", "The rest of the states lies in shells that aren't named, such as most elements' outer s, or in no orbital, as between the atoms. Most metals' empty p shells aren't projected on, so their neighbours' counts and shares take in part of that weight."], "structure": {"cell": {"a": 9.183, "b": 5.306, "c": 12.435, "beta": 104.22}, "sites": [["V", "8f", 0.1127, 0.0865, 0.0882], ["V", "8f", 0.2221, 0.0818, 0.4118], ["Mo", "8f", 0.0506, 0.4183, 0.9074], ["Ge", "4e", 0, 0.9309, 0.25], ["Ge", "8f", 0.1744, 0.4091, 0.2507], ["C", "4c", 0.25, 0.25, 0], ["C", "8f", 0.0871, 0.2388, 0.5]], "relaxed_in": "r²SCAN", "starting_structure": "a calculated one from the Open Quantum Materials Database"}, "values": {"filled_shells": {"V 3d": {"electrons_per_atom": 3.9, "centre_eV": -2.81, "lower_mark_eV": -6.8, "upper_mark_eV": -0.4}, "Mo 4d": {"electrons_per_atom": 5.2, "centre_eV": -3.68, "lower_mark_eV": null, "upper_mark_eV": -0.7}, "Ge 4s": {"electrons_per_atom": 1.4, "centre_eV": -9.23, "lower_mark_eV": -11.5, "upper_mark_eV": -4.8}, "Ge 4p": {"electrons_per_atom": 2.8, "centre_eV": -3.85, "lower_mark_eV": null, "upper_mark_eV": -1.4}, "C 2p": {"electrons_per_atom": 3.2, "centre_eV": -5.01, "lower_mark_eV": -6.5, "upper_mark_eV": -3.3}}, "states_at_the_fermi_level_per_eV_per_atom": 0.66, "mean_states_per_eV_per_atom_in_ranges_from_the_fermi_level": {"−1.5 to 0 eV": 0.49, "−0.3 to 0 eV": 0.59, "0 to 0.3 eV": 0.65, "0 to 1.5 eV": 0.87}, "shares_at_the_fermi_level_percent": {"V 3d": 62, "Mo 4d": 23, "Ge 4p": 8, "C 2p": 3, "Ge 4s": 2, "the rest": 2}, "states_at_the_fermi_level_per_eV_per_atom_of_its_element": {"V 3d": 1.24, "Mo 4d": 0.93, "Ge 4s": 0.044, "Ge 4p": 0.21, "C 2p": 0.086}}, "ground_state": {"method": "r²SCAN", "program": "our DFT code", "energy_above_hull_meV_per_atom": 64, "magnetic_order": "none"}, "notes_on_the_results": {"notes": ["Part of Mo 4d lies far down, among the s bands, which pull its lower mark down to −8.3 eV, so that isn't given as a value.", "Part of Ge 4p lies far down, among the s bands, which pull its lower mark down to −8.2 eV, so that isn't given as a value.", "Within 1.5 eV of the Fermi level the density of states, per eV and atom and averaged over about 0.1 eV, is highest (1.32) at +1.15 eV. Within 1.5 eV of the Fermi level it is lowest (0.28) at the lower end of that range."]}, "run_times": {"this_property": ["Our DFT code, r²SCAN single point with density of states (24 atoms, 192 k-points, 1,350-point k-mesh for the density of states): 2.2 min on 16 vCPUs (Intel Xeon)."]}}